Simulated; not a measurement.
{"formula": "TeO2", "space_group": "Ima2", "property": "electric field gradients and quadrupole couplings", "method": {"name": "r²SCAN", "program": "dft", "known_error": "In our tests on 74 crystals, 83 quadrupole couplings of various elements lay typically 10% from the measured ones, and within 25% four times in five, though small ones can be far off."}, "notes": ["The gradients are for atoms at rest. Vzz is the tensor's principal value of largest size. A coupling is the size of eQVzz/h, for the isotope's tabulated quadrupole moment Q (Stone, IAEA, INDC(NDS)-0833, 2021). A site's number counts its element's sites in the structure's order.", "Spin–orbit coupling is left out, which can move the gradients at and beside Te. In our tests it moved some heavy elements' by next to nothing, and Bi's in Bi₂Se₃ by over half.", "The remaining notes are on the crystal's structure and ground state.", "The gap in r²SCAN is typically 20 to 30% too narrow, by our tests.", "With spin–orbit coupling a gap in r²SCAN is usually too narrow, so it needn't be nearer the real one than the gap without."], "values": {"sites": {"Te1": {"Vzz_1e21_V_per_m2": -45.0, "asymmetry": 0.08}, "Te2": {"Vzz_1e21_V_per_m2": -47.5, "asymmetry": 0.08}, "O1": {"Vzz_1e21_V_per_m2": 12.0, "asymmetry": 0.14, "Vzz_axis": "at 13° to its shortest bond (to Te)", "isotope": "17O", "quadrupole_coupling_size_MHz": 7.41, "highest_NQR_line_MHz": 2.21}, "O2": {"Vzz_1e21_V_per_m2": 12.9, "asymmetry": 0.46, "Vzz_axis": "at 18° to its shortest bond (to Te)", "isotope": "17O", "quadrupole_coupling_size_MHz": 7.99, "highest_NQR_line_MHz": 2.31}, "O3": {"Vzz_1e21_V_per_m2": 12.1, "asymmetry": 0.43, "Vzz_axis": "towards a neighbouring Te", "isotope": "17O", "quadrupole_coupling_size_MHz": 7.52, "highest_NQR_line_MHz": 2.18}}}, "structure": {"cell": {"a": 6.885, "b": 13.096, "c": 4.502}, "sites": [["Te", "4b", 0.25, 0.127, 0], ["Te", "4b", 0.25, 0.6437, 0.2071], ["O", "4b", 0.25, 0.5146, 0.517], ["O", "4b", 0.25, 0.7048, 0.5908], ["O", "8c", 0.0556, 0.148, 0.7104]], "relaxed_in": "r²SCAN", "starting_structure": "a calculated one from the Alexandria database"}, "ground_state": {"method": "r²SCAN", "program": "dft", "energy_above_hull_meV_per_atom": 34, "magnetic_order": "none"}, "notes_on_the_results": {"notes": ["By Löwdin's projections, O1's p orbital along the axis of Vzz holds 1.45 electrons, and the two across it 1.80 each on average; O2's p orbital along the axis of Vzz holds 1.44 electrons, and the two across it 1.80 each on average; O3's p orbital along the axis of Vzz holds 1.45 electrons, and the two across it 1.81 each on average. These counts move charge from anions to cations, so they compare only between sites with like neighbours, and to about 0.03 electron. In our tests such counts followed large changes of a gradient, but not always those of about 10%.", "The remaining notes are on the crystal's structure and ground state.", "The crystal lies 34 meV per atom above another structure of this formula, a measured one (COD 1530871) in space group P4_32_12."]}, "run_times": {"this_property": ["r²SCAN single point with electric field gradients (12 atoms, 192 k-points): 18 s on 4 vCPUs (AMD EPYC).", "r²SCAN single point (12 atoms, 192 k-points): 20 s on 4 vCPUs (AMD EPYC).", "Together these used 2.5 vCPU-minutes."]}}